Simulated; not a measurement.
{"formula": "Y3Co8Ga", "space_group": "R3m", "property": "magnetic ground state among collinear orders", "method": {"name": "r²SCAN", "program": "dft", "known_error": "On metals of V to Ni other than oxides and halides in our tests, it told rightly whether a magnet has a net moment or is an antiferromagnet in 82 of 96, made strong magnets' net moments 14% too large on average, and gave moments to 13 of 22 that have no magnetic order. Its competing phases and elements may have used any of our builds. Put on one zero, their energies agreed within 0.13 meV per atom in nine of ten, but about one magnetic run in fifty ended in another state."}, "notes": ["The moments are spins alone, and a site's is that within a sphere whose radius is about 0.4 of its atom's shortest bond.", "A label such as Y1 counts that element's sites, in the structure's order.", "Moments that are too large can reverse the polarisation's sign, as they do in iron.", "r²SCAN puts the magnetic metals Cr, Fe and Co too low in energy beside many of their compounds, so one that has been made can seem unstable, most of all where that element is among its competing phases.", "In our tests r²SCAN made most magnetic metals' net moments too large, a few by over half. A weak moment can be several times too large, and even a large one may not be real."], "caution": "Some of these results are doubtful; see the notes after them.", "structure": {"cell": {"a": 5.026, "c": 24.379}, "sites": [["Y", "3a", 0, 0, 0], ["Y", "3a", 0, 0, 0.1288], ["Y", "3a", 0, 0, 0.5106], ["Co", "3a", 0, 0, 0.3135], ["Co", "3a", 0, 0, 0.8153], ["Co", "9b", 0.1616, 0.8384, 0.9013], ["Co", "9b", 0.1672, 0.8328, 0.3968], ["Ga", "3a", 0, 0, 0.6333]], "relaxed_in": "r²SCAN", "starting_structure": "a calculated one from the Alexandria database"}, "values": {"magnetic_order": "ferromagnetic", "kind_of_order_is_decided_in_this_method": true, "net_moment_μB_per_formula_unit": 10.87, "magnetisation_T": 0.71, "site_moments_μB": {"Y1": -0.23, "Y2": -0.32, "Y3": -0.25, "Co1": 1.84, "Co2": 1.6, "Co3": 1.68, "Co4": 1.69}, "spin_polarisation_at_fermi_level_percent": -43, "list_of_orders": [{"order": "parallel spins", "energy_meV_per_magnetic_atom": 0}, {"order": "spins opposed in all of the Co1–Co3 pairs at 2.44 Å, none of the Co1–Co4 pairs at 2.50 Å, none of the Co2–Co3 pairs at 2.52 Å and none of the Co2–Co4 pairs at 2.53 Å", "energy_meV_per_magnetic_atom": 34}, {"order": "spins opposed in none of the Co1–Co3 pairs at 2.44 Å, all of the Co1–Co4 pairs at 2.50 Å, none of the Co2–Co3 pairs at 2.52 Å and none of the Co2–Co4 pairs at 2.53 Å", "energy_meV_per_magnetic_atom": 34}]}, "ground_state": {"method": "r²SCAN", "program": "dft", "energy_above_hull_meV_per_atom": 114}, "notes_on_the_results": {"notes": ["By their coarse meshes of k-points, the list's energies can be several meV off.", "The polarisation is averaged over about 0.1 eV, and is negative since it favours the minority spin.", "The opposed moments on Y are too small to count in the order's name, and over 0.5 μB they would make it ferrimagnetic.", "This is the lowest state found from 20 collinear starts. The list's distances and energies, per Co, are from rougher runs with fewer k-points, on the structure relaxed from parallel spins. With the two compared states relaxed and with the full k-points, the best other state of short period (spins opposed in none of the Co1–Co3 pairs at 2.44 Å, all of Co1–Co4 at 2.50 Å, none of Co2–Co3 at 2.52 Å and all of Co2–Co4 at 2.53 Å) lies 41 meV per Co higher. An order that turns over less often, as with two layers up and two down, or unevenly, as with one spin in four, lies closer to parallel spins, at +17.2 meV per Co with the full k-points, but isn't counted as the best other state. At least one more order whose period is longer than the shortest in its direction lies closer too, and isn't counted either. The list leaves out further states, from +35 up.", "The best other state, which lay at +57 meV per Co in the rougher runs, has relaxed into a structure that differs from the ground state's by a strain of up to 2.0% and shifts of up to 0.11 Å. A start with parallel spins that is relaxed from there reaches no clearly lower form."]}}